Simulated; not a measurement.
{"formula": "C10H9BrN2O3", "space_group": "P-1", "property": "relaxed structure and formation energy", "method": {"name": "r²SCAN+rVV10", "program": "dft", "known_error": "On molecular and organic crystals with hydrogen in our tests, none with a Hubbard U, it put 14 formation energies 0.1 eV per atom below their measured enthalpies, and made volumes 5% too small, on average. Its competing phases and elements may have used any of our builds. Put on one zero, their energies agreed within 0.13 meV per atom in nine of ten, but about one magnetic run in fifty ended in another state."}, "notes": ["The hull is built from a list of measured and predicted phases of these elements, in the same method. Most of those were relaxed by a learned potential and then loosely by DFT, which in a few left the potential's cell as it was.", "The formation energy leaves out zero-point energy, which matters with so much hydrogen, and in our tests those of compounds rich in N–H bonds lay 0.06 to 0.19 eV per atom below their measured enthalpies.", "The cohesive energy is relative to free atoms, and not to free molecules.", "An organic compound can lie far above the hull and still keep, since its bonds change only over high barriers.", "The groups are judged by their atoms' distances, and leave out bonds to metals.", "A label such as C1 counts that element's sites, in the structure's order.", "The formation energy is relative to graphite, H₂ molecules, O₂ molecules, N₂ molecules and solid Br₂.", "Our list of phases has no other structure of this formula, so none was compared.", "In a crystal of molecules, the gap in r²SCAN+rVV10 was typically 35 to 45% narrower than by G₀W₀ in our tests."], "structure": {"cell": {"a": 6.954, "b": 6.807, "c": 11.019, "alpha": 77.06, "beta": 86.83, "gamma": 78.32}, "sites": [["C", "2i", 0.01, 0.2466, 0.0521], ["C", "2i", 0.0559, 0.7132, 0.7368], ["C", "2i", 0.0771, 0.2419, 0.1698], ["C", "2i", 0.0893, 0.7432, 0.3766], ["C", "2i", 0.1269, 0.1865, 0.6399], ["C", "2i", 0.1907, 0.7047, 0.9732], ["C", "2i", 0.2155, 0.17, 0.7596], ["C", "2i", 0.2551, 0.6635, 0.7629], ["C", "2i", 0.3232, 0.6596, 0.8801], ["C", "2i", 0.4305, 0.1083, 0.7756], ["H", "2i", 0.0023, 0.7202, 0.6451], ["H", "2i", 0.1182, 0.5813, 0.4254], ["H", "2i", 0.1408, 0.831, 0.4352], ["H", "2i", 0.1708, 0.7565, 0.2893], ["H", "2i", 0.2324, 0.1991, 0.1902], ["H", "2i", 0.2422, 0.7064, 0.0638], ["H", "2i", 0.296, 0.1533, 0.981], ["H", "2i", 0.4795, 0.6231, 0.898], ["H", "2i", 0.4381, 0.0764, 0.6097], ["O", "2i", 0.2315, 0.1444, 0.5501], ["O", "2i", 0.4662, 0.9453, 0.3199], ["O", "2i", 0.4892, 0.8954, 0.1271], ["N", "2i", 0.0914, 0.2135, 0.8493], ["N", "2i", 0.149, 0.2018, 0.9603], ["Br", "2i", 0.4413, 0.6016, 0.638]], "relaxed_in": "r²SCAN+rVV10", "before_relaxation": {"source": "a measured one from the Crystallography Open Database", "space_group": "P-1", "cell": {"a": 7.058, "b": 7.126, "c": 11.311, "alpha": 77.05, "beta": 86.35, "gamma": 78.47}, "sites": [["C", "2i", 0.0133, 0.2427, 0.0554], ["C", "2i", 0.0549, 0.734, 0.7396], ["C", "2i", 0.0763, 0.2262, 0.1694], ["C", "2i", 0.088, 0.7057, 0.3624], ["C", "2i", 0.1236, 0.2174, 0.647], ["C", "2i", 0.1808, 0.7066, 0.9696], ["C", "2i", 0.2116, 0.1859, 0.7652], ["C", "2i", 0.2473, 0.6788, 0.7643], ["C", "2i", 0.3127, 0.6655, 0.8788], ["C", "2i", 0.4261, 0.118, 0.7794], ["H", "2i", 0.0125, 0.7447, 0.6617], ["H", "2i", 0.1124, 0.5653, 0.3748], ["H", "2i", 0.1363, 0.7423, 0.4297], ["H", "2i", 0.1521, 0.7597, 0.289], ["H", "2i", 0.2075, 0.1881, 0.1857], ["H", "2i", 0.2229, 0.6999, 0.047], ["H", "2i", 0.2709, 0.1582, 0.9811], ["H", "2i", 0.4442, 0.6292, 0.8947], ["H", "2i", 0.457, 0.0869, 0.6271], ["O", "2i", 0.2222, 0.1781, 0.5587], ["O", "2i", 0.4709, 0.929, 0.316], ["O", "2i", 0.495, 0.8976, 0.1254], ["N", "2i", 0.093, 0.2222, 0.8538], ["N", "2i", 0.1507, 0.1993, 0.9641], ["Br", "2i", 0.4294, 0.6234, 0.6395]]}}, "values": {"formation_energy_eV_per_atom": -0.229, "energy_above_hull_meV_per_atom": 301, "cohesive_energy_eV_per_atom": 4.94, "band_gap_eV": 2.19, "gap_is_direct": true, "least_direct_gap_eV": 2.19, "density_g_per_cm3": 1.9, "volume_Å3_per_atom": 9.96, "magnetic_order": "none", "covalent_groups_of_non_metals_per_formula_unit": {"C10H9BrN2O3": 1}, "dimensions_of_bonding": 0, "is_polar": false, "nearest_neighbours_Å": {"H–O": 1.02, "H–N": 1.03, "C–H": 1.08, "C–O": 1.23, "N–N": 1.29, "C–N": 1.32, "C–C": 1.38, "C–Br": 1.89}, "neighbours": {"C1 and C7": "2 C at 1.39 to 1.48 Å and 1 N at 1.32 to 1.40 Å", "C2, C3, C6 and C9": "1 H at 1.08 Å and 2 C at 1.38 to 1.40 Å (C–C–C 119 to 120°)", "C4": "3 H (1 at 1.08, 1 at 1.09 and 1 at 1.10 Å) and 1 C at 1.49 Å", "C5": "1 O at 1.25 Å and 2 C at 1.46 and 1.49 Å", "C8": "2 C at 1.39 Å (121° apart) and 1 Br at 1.89 Å", "C10": "2 O at 1.23 and 1.32 Å (121° apart) and 1 C at 1.48 Å", "H1, H2, H3, H4, H5, H6 and H8": "1 C at 1.08 to 1.10 Å", "H7": "1 N at 1.03 Å, facing 1 O at 1.88 Å (N–H···O 129°)", "H9": "1 O at 1.02 Å, facing 1 O at 1.55 Å (O–H···O 154°)", "O1 and O3": "1 C at 1.23 to 1.25 Å", "O2": "1 H at 1.02 Å and 1 C at 1.32 Å", "N1": "1 N at 1.29 Å and 1 C at 1.32 Å (N–N–C 122°)", "N2": "1 H at 1.03 Å, 1 N at 1.29 Å and 1 C at 1.40 Å (N–N–C 120°)", "Br": "1 C at 1.89 Å"}, "lowest_mixture_of_other_formulas": [{"formula": "NH4HCO3", "space_group": "Pccn", "share_of_atoms": 0.4, "formation_energy_eV_per_atom": -0.965, "structure_is_from": "the Materials Project"}, {"formula": "C", "share_of_atoms": 0.36}, {"formula": "NH4Br", "space_group": "P-43m", "share_of_atoms": 0.24, "formation_energy_eV_per_atom": -0.6, "structure_is_from": "the Materials Project"}], "energy_above_that_mixture_meV_per_atom": 301}, "measured": ["Measured at an unlisted temperature: a = 7.058 Å, b = 7.126 Å, c = 11.311 Å, α = 77.05°, β = 86.35° and γ = 78.47° (Acta Crystallographica E, 2002; COD 2201427). The relaxed volume is 8.3% smaller. In the measured cell, the relaxed fractional coordinates put the farthest atom 0.66 Å from its measured place."], "notes_on_the_results": {"notes": ["DFT reaches this structure both by itself and after a learned potential has taken the relaxation's first steps. No distortion of lower symmetry was looked for, except any that an order of spins or orbitals brings, so the crystal may be unstable against one.", "Its volume ends 8% smaller than in the measured structure from which it began. The calculation leaves out thermal and zero-point expansion.", "The strongest bonds, judged by their lengths, form separate C₁₀H₉O₃N₂Br groups, and the shortest contact between those is H–O at 2.34 Å. Between atoms other than H it is O–O at 2.85 Å.", "No moments survive from a start with parallel spins.", "The band gap is direct, at the zone-boundary point k = (0.5, 0.5, 0). The conduction bands are as low at the zone-boundary point k = (0.5, 0, 0), to within 0.01 eV. Here k is in the reciprocal axes of the conventional cell."]}, "run_times": {"relaxation_and_ground_state": ["The learned potential PET-MAD, first guess at the structure, which DFT may not use (50 atoms): 38 s on 4 vCPUs (AMD EPYC).", "r²SCAN+rVV10 single point, 2 runs (50 atoms, spin-polarised): 17 s (18 k-points) and 22 s (24 k-points) on 16 vCPUs (Intel Xeon).", "r²SCAN+rVV10 relaxation, 5 runs (50 atoms): from 14 s (24 k-points, 2 steps) to 93 s (18 k-points, 18 steps) on 16 vCPUs (Intel Xeon), summing to 3.1 min.", "r²SCAN+rVV10 single point with band energies, 2 runs (50 atoms, 24 k-points): 19 s (bands at 60 k-points) and 23 s (bands at 105 k-points) on 16 vCPUs (Intel Xeon).", "Together these used 74 vCPU-minutes."]}}